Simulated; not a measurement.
{"material": "amorphous SiO₂/largely crystalline HfO₂ with an oxide layer of 75% Ca and 25% In", "family": "dipole layers between amorphous silica and largely crystalline hafnia", "design": {"dopant": "In", "codopant": "Ca", "share": 75}, "added_cations_1e14_per_cm2": {"Ca": 5.44, "In": 1.81}, "method": "Learned potentials made this structure. NEP89 quenched the two films, and PET-MAD relaxed them, and then, with every mass set to 25 u, melted the middle of the stack at 5000 K, held it at 3200 K for 4.5 ps, cooled it to 1400 K in 9 ps and then to 100 K, and relaxed it. r²SCAN at 500 eV (PAW, Γ point, dipole correction) then relaxed it for up to 12 steps, towards 0.12 eV/Å. Atoms tagged 0 stayed where the potentials put them, and those tagged 2 moved as one body. The undoped stacks' and crystalline oxides' values were calculated beforehand in the DFT code, with the same PAW files. A threshold shift is the vacuum step of a blank, which is the same stack with a layer of HfO₂, less this stack's.", "check_against_measurements": "This method missed its check: for six elements, differences between mean shifts were 0.32 V off, where 0.25 was allowed and predicting no change gives 0.44. That supports a large change's direction, and not its size. The other quantities are unchecked. No measured shift was compared for Ca. No measured shift was compared for In.", "limits": "There is no silicon channel, gate metal or fixed charge, and the layer was put at the interface by hand. The potentials have no explicit long-range electrostatics. PET-MAD's energies favour large dipoles more than r²SCAN's do, so it probably exaggerates differences between layers. The slab's free faces can set its gap. The melt's height is fixed by an assumed volume for each oxide, which the added thickness mostly repeats.", "note": "This is one small glass. Its step scatters from glass to glass by 0.6 to 1.2 V, depending on the layer, so only the mean of many is a prediction. A state's shares are as the DFT code divides it among the atoms, and another division would give other shares.", "zero_of_the_shifts": "The blank only adds HfO₂ to HfO₂, which should shift nothing, yet its vacuum step lies 0.26 ± 0.05 V from that of the stack with no layer, for an unknown cause. So the zero of these shifts is unsure by about that much, and those from the blank were mostly more negative than the measured ones.", "threshold_shift_of_all_cells_V": {"mean": -0.703, "standard_error": 0.071, "cells": 127, "mean_from_the_stack_with_no_layer": -0.442}, "r2SCAN": {"vacuum_step_hafnia_less_silica_eV": -0.796, "slab_gap_eV": 3.714, "highest_filled_state_shares": {"O": 0.93, "Si": 0.01, "Hf": 0.04, "Ca": 0.02, "In": 0.0}, "lowest_empty_state_shares": {"O": 0.55, "Si": 0.03, "Hf": 0.08, "Ca": 0.11, "In": 0.23}, "threshold_shift_V": -0.906, "largest_force_left_eV_per_angstrom": 0.09, "dopants": {"Ca": {"effective_coordination_number": 5.01, "oxygen_bond_angstrom": 2.336, "share_of_its_oxygens_on_Si": 0.42, "share_of_its_oxygens_on_Hf": 0.62}, "In": {"effective_coordination_number": 4.93, "oxygen_bond_angstrom": 2.148, "share_of_its_oxygens_on_Si": 0.44, "share_of_its_oxygens_on_Hf": 0.56}}, "Si_O_Si_bridges": 44, "oxygens_on_one_Si": 8, "O_O_bonds": 0}, "structure_from_the_learned_potentials": {"cell_angstrom": [10.5, 10.5, 29.0], "elements": "O O O O O Si Si Si Si O Si Si O O O O O O O O Si Si O O Si Si O O O O Si O O Si Si O O Si O O Si Si Si Si O Si O O O O O O Si Si O O O Si O O O O O Si O O O O O Si O O Hf O Hf Hf Hf Hf O O O O O O O O O O O Hf O O O O O O O O O O O O O O Hf Hf Hf O O O O O Hf Hf Hf O O O O O Hf Hf Hf Hf Hf Hf O Hf O Hf Hf O O O O O Hf Hf O O Hf O O O Ca O Ca O In O O O O Ca Ca O In O Ca Ca O", "tags": "01101001111001001110010101100011110000111111101110000111000000000011100122111121112121122122212112121221121221212121121212212222112211112122211211111111111111111", "positions_angstrom": [[1.5, 6.109, 8.784], [2.115, 1.435, 10.024], [9.937, 9.788, 12.012], [9.453, 1.032, 5.457], [8.179, 7.771, 11.563], [4.208, 8.184, 6.462], [9.647, 2.476, 6.252], [10.079, 5.998, 13.556], [9.757, 8.231, 11.596], [2.831, 7.652, 12.32], [7.222, 4.236, 9.73], [3.072, 6.487, 8.651], [7.533, 4.379, 8.153], [0.819, 5.34, 14.31], [8.498, 3.562, 5.839], [2.8, 2.696, 7.776], [3.906, 9.437, 10.892], [0.887, 3.614, 10.94], [5.555, 7.682, 11.734], [9.347, 2.106, 7.815], [7.524, 4.675, 6.567], [9.896, 4.294, 10.936], [7.769, 8.031, 7.896], [3.647, 3.082, 11.241], [6.704, 9.218, 7.926], [0.081, 6.763, 9.129], [0.02, 7.342, 12.731], [3.265, 4.152, 5.692], [8.193, 6.123, 6.183], [9.105, 8.671, 5.656], [2.097, 2.507, 11.273], [8.883, 6.491, 14.546], [9.01, 0.636, 10.025], [5.235, 2.638, 11.278], [9.963, 10.041, 5.969], [0.976, 9.902, 5.449], [5.645, 8.907, 6.741], [2.952, 1.328, 8.641], [5.412, 0.977, 11.185], [6.826, 5.431, 15.688], [6.899, 6.739, 11.614], [3.967, 7.8, 11.256], [9.002, 0.63, 11.696], [7.233, 6.454, 14.526], [9.601, 4.836, 12.471], [2.338, 2.895, 6.22], [9.478, 2.001, 12.428], [3.776, 6.739, 10.071], [6.909, 5.714, 10.378], [3.351, 7.867, 7.815], [0.69, 3.065, 6.088], [9.98, 10.101, 7.591], [4.397, 5.188, 6.33], [5.008, 10.356, 10.091], [5.998, 9.268, 9.413], [6.901, 5.934, 13.014], [5.934, 4.643, 6.127], [2.359, 10.478, 6.064], [3.961, 5.355, 7.898], [3.424, 9.337, 5.642], [2.252, 0.192, 7.696], [2.692, 1.472, 5.47], [4.458, 0.77, 8.905], [8.807, 7.499, 6.789], [10.143, 7.243, 7.652], [4.354, 6.725, 5.715], [10.48, 8.018, 10.154], [8.526, 3.555, 10.457], [5.941, 3.272, 9.937], [9.003, 0.622, 8.372], [7.481, 0.161, 7.943], [9.84, 5.56, 9.905], [4.052, 4.915, 23.122], [5.202, 3.164, 23.547], [10.433, 8.415, 19.502], [7.612, 3.162, 17.007], [2.577, 6.611, 18.211], [2.506, 10.183, 18.277], [10.452, 3.173, 23.551], [3.43, 4.6, 18.53], [6.392, 6.606, 19.897], [1.099, 5.058, 17.718], [2.76, 3.171, 23.498], [3.942, 6.744, 19.666], [5.523, 4.915, 21.733], [8.667, 1.828, 18.082], [9.285, 9.914, 18.946], [5.522, 8.417, 21.73], [10.449, 10.172, 23.546], [4.727, 1.389, 15.688], [8.007, 10.171, 23.496], [8.049, 8.42, 21.539], [5.523, 1.418, 21.728], [8.702, 2.8, 15.257], [2.757, 10.168, 23.493], [9.278, 6.887, 19.057], [3.698, 6.345, 16.284], [2.801, 1.423, 21.538], [6.051, 10.292, 15.725], [2.8, 8.422, 21.534], [0.624, 3.172, 19.659], [5.199, 10.167, 23.543], [5.197, 6.665, 23.546], [8.81, 4.502, 17.956], [4.849, 8.68, 16.13], [1.388, 10.173, 22.02], [5.141, 1.341, 19.504], [8.05, 4.919, 21.541], [10.448, 6.67, 23.547], [3.707, 8.383, 17.854], [8.005, 6.674, 23.496], [6.061, 2.942, 15.459], [6.641, 3.167, 22.021], [10.191, 1.256, 19.228], [1.391, 3.174, 22.022], [6.409, 10.191, 19.868], [1.117, 10.244, 19.92], [8.052, 1.423, 21.54], [1.023, 1.297, 17.734], [8.009, 3.171, 23.498], [5.108, 4.986, 19.602], [4.05, 8.416, 23.119], [9.3, 8.42, 23.124], [10.26, 5.076, 19.198], [6.637, 6.667, 22.022], [9.303, 4.92, 23.125], [2.756, 6.672, 23.489], [4.055, 1.417, 23.122], [1.193, 6.589, 19.88], [2.166, 3.138, 17.872], [6.638, 10.168, 22.021], [0.272, 8.422, 21.734], [5.874, 3.152, 20.055], [3.521, 0.016, 16.578], [1.26, 8.411, 17.992], [6.087, 4.583, 17.895], [9.304, 1.422, 23.125], [5.178, 8.405, 19.453], [0.273, 1.426, 21.734], [2.801, 4.917, 21.536], [1.386, 6.671, 22.018], [3.282, 3.048, 16.167], [6.479, 7.845, 14.836], [0.271, 4.921, 21.732], [0.274, 3.014, 13.968], [6.263, 8.346, 17.762], [5.976, 9.676, 13.414], [6.003, 1.65, 17.724], [7.525, 2.37, 13.613], [3.962, 10.076, 19.641], [3.789, 8.725, 14.502], [1.789, 1.808, 12.676], [3.319, 1.82, 18.78], [7.447, 10.336, 17.731], [2.762, 10.214, 13.025], [6.029, 3.182, 12.544], [4.848, 4.606, 16.18], [4.453, 0.897, 13.857], [7.512, 6.421, 17.806], [2.56, 6.838, 14.311], [7.619, 0.4, 12.549]]}, "structure_after_r2SCAN": {"cell_angstrom": [10.5, 10.5, 29.0], "elements": "O O O O O Si Si Si Si O Si Si O O O O O O O O Si Si O O Si Si O O O O Si O O Si Si O O Si O O Si Si Si Si O Si O O O O O O Si Si O O O Si O O O O O Si O O O O O Si O O Hf O Hf Hf Hf Hf O O O O O O O O O O O Hf O O O O O O O O O O O O O O Hf Hf Hf O O O O O Hf Hf Hf O O O O O Hf Hf Hf Hf Hf Hf O Hf O Hf Hf O O O O O Hf Hf O O Hf O O O Ca O Ca O In O O O O Ca Ca O In O Ca Ca O", "tags": "01101001111001001110010101100011110000111111101110000111000000000011100122111121112121122122212112121221121221212121121212212222112211112122211211111111111111111", "positions_angstrom": [[1.5, 6.109, 8.784], [2.152, 1.393, 10.033], [10.033, 9.747, 12.001], [9.453, 1.032, 5.457], [8.178, 7.84, 11.53], [4.208, 8.184, 6.462], [9.647, 2.476, 6.252], [10.28, 5.889, 13.503], [9.789, 8.206, 11.576], [2.848, 7.645, 12.311], [7.28, 4.226, 9.733], [3.072, 6.487, 8.651], [7.533, 4.379, 8.153], [1.074, 5.252, 14.173], [8.498, 3.562, 5.839], [2.8, 2.696, 7.776], [3.994, 9.404, 10.931], [0.982, 3.537, 10.951], [5.587, 7.536, 11.742], [9.347, 2.106, 7.815], [7.524, 4.675, 6.567], [9.982, 4.209, 10.934], [7.769, 8.031, 7.896], [3.719, 3.025, 11.296], [6.704, 9.218, 7.926], [0.076, 6.735, 9.126], [0.019, 7.265, 12.672], [3.265, 4.152, 5.692], [8.193, 6.123, 6.183], [9.105, 8.671, 5.656], [2.181, 2.417, 11.309], [9.108, 6.223, 14.582], [9.067, 0.595, 10.004], [5.318, 2.603, 11.33], [9.963, 10.041, 5.969], [0.976, 9.902, 5.449], [5.645, 8.907, 6.741], [2.952, 1.328, 8.641], [5.512, 0.963, 11.149], [6.988, 5.111, 15.466], [6.99, 6.699, 11.547], [4.007, 7.764, 11.26], [9.107, 0.584, 11.664], [7.471, 6.175, 14.393], [9.741, 4.718, 12.476], [2.338, 2.895, 6.22], [9.598, 1.958, 12.362], [3.787, 6.723, 10.064], [6.996, 5.748, 10.263], [3.351, 7.867, 7.815], [0.69, 3.065, 6.088], [9.98, 10.101, 7.591], [4.397, 5.188, 6.33], [5.033, 10.358, 10.088], [6.006, 9.253, 9.408], [7.173, 5.765, 12.844], [5.934, 4.643, 6.127], [2.359, 10.478, 6.064], [3.961, 5.355, 7.898], [3.424, 9.337, 5.642], [2.252, 0.192, 7.696], [2.692, 1.472, 5.47], [4.458, 0.77, 8.905], [8.807, 7.499, 6.789], [10.143, 7.243, 7.652], [4.354, 6.725, 5.715], [10.476, 8.002, 10.122], [8.58, 3.526, 10.445], [5.991, 3.297, 10.002], [9.003, 0.622, 8.372], [7.481, 0.161, 7.943], [9.909, 5.51, 9.938], [4.722, 4.302, 22.986], [5.872, 2.551, 23.411], [10.972, 7.803, 19.405], [8.062, 2.555, 17.031], [3.09, 6.032, 18.086], [3.04, 9.591, 18.216], [11.121, 2.561, 23.415], [3.963, 4.01, 18.425], [6.975, 6.007, 19.755], [1.584, 4.448, 17.634], [3.429, 2.558, 23.361], [4.514, 6.149, 19.506], [6.192, 4.302, 21.597], [9.215, 1.21, 17.98], [9.847, 9.303, 18.805], [6.191, 7.804, 21.594], [11.118, 9.56, 23.41], [5.103, 0.94, 15.677], [8.676, 9.558, 23.36], [8.718, 7.808, 21.403], [6.192, 0.805, 21.592], [9.045, 2.473, 15.226], [3.427, 9.555, 23.357], [9.835, 6.291, 18.894], [4.008, 5.793, 16.163], [3.471, 0.81, 21.402], [6.452, 9.889, 15.615], [3.469, 7.809, 21.398], [1.176, 2.565, 19.56], [5.869, 9.554, 23.407], [5.866, 6.052, 23.409], [9.269, 3.89, 17.959], [5.278, 8.271, 16.021], [2.057, 9.56, 21.884], [5.698, 0.746, 19.435], [8.72, 4.306, 21.405], [11.117, 6.057, 23.411], [4.225, 7.832, 17.772], [8.675, 6.061, 23.36], [6.472, 2.466, 15.43], [7.31, 2.554, 21.885], [10.718, 0.638, 19.139], [2.06, 2.561, 21.886], [6.997, 9.591, 19.733], [1.67, 9.633, 19.818], [8.721, 0.81, 21.404], [1.552, 0.688, 17.658], [8.679, 2.558, 23.362], [5.661, 4.398, 19.498], [4.719, 7.803, 22.983], [9.97, 7.807, 22.988], [10.771, 4.48, 19.126], [7.306, 6.054, 21.886], [9.973, 4.307, 22.989], [3.425, 6.059, 23.353], [4.725, 0.804, 22.986], [1.743, 5.991, 19.774], [2.654, 2.548, 17.84], [7.308, 9.556, 21.885], [0.941, 7.809, 21.598], [6.495, 2.564, 19.917], [3.956, -0.512, 16.489], [1.784, 7.814, 17.888], [6.583, 4.043, 17.743], [9.973, 0.81, 22.989], [5.742, 7.81, 19.323], [0.943, 0.813, 21.598], [3.47, 4.304, 21.4], [2.055, 6.058, 21.882], [3.689, 2.541, 16.088], [6.789, 7.586, 14.662], [0.941, 4.308, 21.596], [0.425, 2.901, 13.951], [6.775, 7.781, 17.594], [6.244, 9.42, 13.319], [6.537, 1.073, 17.65], [7.677, 2.243, 13.617], [4.536, 9.49, 19.548], [4.15, 8.301, 14.445], [1.919, 1.673, 12.698], [3.89, 1.242, 18.666], [7.996, 9.741, 17.59], [2.915, 9.983, 13.166], [6.094, 3.09, 12.631], [5.224, 4.114, 16.097], [4.704, 0.544, 13.849], [8.051, 5.857, 17.63], [3.011, 6.416, 14.178], [7.73, 0.353, 12.502]]}, "run_times": ["melt and quench of 2 cells with the learned potential PET-MAD, 64 runs (161 atoms): 2,178 to 7,550 s each on 4 vCPUs (AMD EPYC, Intel Xeon).", "r²SCAN relaxation, 127 runs (161 atoms): 115 to 838 s each on 16 vCPUs (AMD EPYC, Intel Xeon).", "HSE06 single point, 4 runs (161 atoms): 594 to 730 s each on 16 vCPUs (AMD EPYC)."]}